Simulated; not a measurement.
{"formula": "NH4FeBr3", "space_group": "P1", "property": "surface energy and band edges", "of": {"face": "(0 0 1)", "terminations": ["Br, with Br at 0.40 Å and 2 Fe at 1.19 Å beneath it as cut", "H, with HBr at 0.83 Å beneath it as cut"]}, "method": {"name": "r²SCAN+U+rVV10 (U = 2.5 eV on Fe) on a slab", "program": "dft"}, "notes": ["The cut breaks 4.3 Fe–Br (2.65 to 2.66 Å) bonds per nm², besides 4.3 H–Br (2.44 to 2.47 Å) contacts, for the two new faces together.", "The slab's two sides differ, so its energy and stress are their means, and any pair of numbers is in the order of the terminations.", "With a U, the d or f electrons at a face may have several states, and no other was sought.", "The slab is bare and stoichiometric. A learned potential (PET-OMat) chose its cut.", "The remaining notes are on the crystal's structure and ground state.", "In our tests on five chlorides and bromides, the gap in r²SCAN with a U was up to 1.5 eV too narrow.", "r²SCAN+U+rVV10 can choose the wrong magnetic order, or give one to a crystal that really has none.", "With a U, an order of the d orbitals can distort a crystal far more than it really does."], "caution": "Some of these results are doubtful; see the notes after them.", "structure": {"cell": {"a": 6.373, "b": 7.269, "c": 7.359, "alpha": 60.9, "beta": 85.46, "gamma": 83.7}, "sites": [["N", "1a", 0, 0, 0], ["N", "1a", 0.4675, 0.6527, 0.7014], ["H", "1a", 0.0056, 0.1304, 0.8542], ["H", "1a", 0.1313, 0.9839, 0.0795], ["H", "1a", 0.3206, 0.6157, 0.7711], ["H", "1a", 0.4704, 0.6623, 0.5568], ["H", "1a", 0.4975, 0.796, 0.6871], ["H", "1a", 0.5767, 0.5361, 0.7935], ["H", "1a", 0.868, 0.0213, 0.0796], ["H", "1a", 0.9936, 0.8648, 0.9881], ["Fe", "1a", 0.2465, 0.326, 0.3556], ["Fe", "1a", 0.7477, 0.3227, 0.3572], ["Br", "1a", 0.0045, 0.5195, 0.0212], ["Br", "1a", 0.0393, 0.0006, 0.4798], ["Br", "1a", 0.4572, 0.6535, 0.226], ["Br", "1a", 0.4917, 0.1315, 0.684], ["Br", "1a", 0.5459, 0.185, 0.1629], ["Br", "1a", 0.9493, 0.4705, 0.5417]], "relaxed_in": "r²SCAN+U+rVV10 (U = 2.5 eV on Fe)", "starting_structure": "a calculated one from the Materials Project", "slab": {"atoms": 72, "thickness_A": 25.7, "surface_cell": {"a": 6.37, "b": 7.27, "gamma": 96.3}}}, "values": {"mean_surface_energy_J_per_m2": null, "ionisation_energy_eV": null, "electron_affinity_eV": null}, "ground_state": {"method": "r²SCAN+U+rVV10", "program": "dft", "energy_above_hull_meV_per_atom": 5, "magnetic_order": "antiferromagnetic"}, "notes_on_the_results": {"notes": ["Those differ slightly, which adds to the error of any difference between the runs, and can by itself fail a check.", "As cut, the slab has an electric field inside, from a polar cut or from charge that passes between its sides, and it wasn't relaxed. Another termination of this face needn't have one. Such a field tilts a slab's levels, and makes its energy depend on its thickness. So its figures are unreliable, and none is given as a value.", "The remaining notes are on the crystal's structure and ground state.", "The crystal's relaxation began in space group P6_3 with 18 atoms in the primitive cell, and didn't keep that symmetry."], "on_the_method": {"known_error": "None applies, since it gives no value."}}, "run_times": {"this_property": ["The learned potential PET-OMat, first guess at the structure, which DFT may not use (36 atoms): 14 s on 4 vCPUs (Intel Xeon).", "The learned potential PET-OMat, screening and relaxations of candidate slabs, 9 runs: from 10 s (at most 96 atoms) to 29 min (at most 200 atoms, 8 faces) on 16 vCPUs (AMD EPYC), summing to 80 min.", "r²SCAN+U+rVV10 single point, with its SCF unconverged, 3 runs (180 atoms, spin-polarised, cell with vacuum): from 45 min (6 k-points) to 2.6 h (24 k-points) on 32 vCPUs (Intel Xeon), summing to 4.6 h.", "r²SCAN+U+rVV10 single point, 2 runs (180 atoms, 6 k-points, spin-polarised, cell with vacuum): 2.4 to 2.9 h each on 32 vCPUs.", "r²SCAN+U+rVV10 single point, 14 runs (spin-polarised): from 25 s (36 atoms, 24 k-points) to 38 min (180 atoms, 6 k-points, cell with vacuum) on 16 vCPUs, summing to 2.5 h.", "r²SCAN+U+rVV10 single point (180 atoms, 24 k-points, spin-polarised, cell with vacuum): 49 min on 32 vCPUs (Intel Xeon).", "r²SCAN+U+rVV10 single point, out of memory, 2 runs (180 atoms, 24 k-points, spin-polarised, cell with vacuum): 20 to 22 s each on 32 vCPUs.", "r²SCAN+U+rVV10 single point with band energies, 2 runs (36 atoms, bands at 1 k-point, spin-polarised): 25 s (12 k-points) and 34 s (18 k-points) on 16 vCPUs (Intel Xeon).", "HSE06 single point with band energies (36 atoms, 12 k-points, bands at 1 k-point, spin-polarised): 1.9 min on 16 vCPUs (Intel Xeon).", "Together these used 403 vCPU-hours.", "These runs were for 10 cuts of its faces together."]}}